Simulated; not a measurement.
{"formula": "KC6HO4Cl2·2H2O", "space_group": "P2_1/c", "property": "surface energy and band edges", "of": {"face": "(0 1 1)", "termination": "H (out of CHO), with O (out of CHO) at 0.86 Å, H2Cl (out of C2H2OCl) at 1.19 Å, H at 1.38 Å, half a plane of O at 1.51 Å, C2O (out of C2H2OCl) at 1.84 Å, HO at 2.07 Å, CH (out of CHO) at 2.18 Å, C at 2.44 Å, 2 O at 2.54 Å, HO at 2.65 Å, C2HCl at 2.83 Å, CO (out of CHO) at 3.03 Å and KO at 3.18 Å beneath it as cut"}, "method": {"name": "r²SCAN+rVV10 on a slab, with HSE06 for the band edges that are marked so", "program": "dft", "known_error": "In our tests on ten faces, ionisation energies were on average 0.4 eV off in HSE06 and 0.8 in r²SCAN, and up to 1.1 and 1.7 too low (MgO), and seven faces' affinities 0.3 and 0.4 eV off on average, and up to 0.9 and 1.2; the surface energy is untested."}, "notes": ["The band edges are the crystal's own, and leave out the face's states in the gap.", "Layers, chains or molecules can stay where the learned potential left them, with forces under the limit, so the outer atoms' moves are unsure.", "The cut isn't flat, but goes round some atoms.", "The cut breaks 2.5 K–Cl (3.27 to 3.39 Å) and 1.2 K–O (2.84 Å) bonds per nm², besides 6.2 H···O (1.65 to 1.98 Å) hydrogen bonds, for the two new faces together.", "The slab is bare and stoichiometric. A learned potential (PET-OMat) chose its cut and starting positions, from which r²SCAN+rVV10 relaxed it, with its middle held. A reconstruction may have been missed.", "The remaining notes are on the crystal's structure and ground state.", "The gap in r²SCAN+rVV10 is typically 20 to 30% too narrow, by our tests."], "caution": "Some of these results are doubtful; see the notes after them.", "values": {"surface_energy_J_per_m2": 0.29, "ionisation_energy_eV": 5.95, "electron_affinity_eV": 4.4, "ionisation_energy_hse06_eV": 6.39, "electron_affinity_hse06_eV": 4.14, "gap_at_face_eV": 1.22, "filled_surface_states_above_valence_top_eV": 0.21, "empty_surface_states_below_conduction_bottom_eV": 0.12, "tensile_surface_stress_averaged_over_directions_N_per_m": 0.0, "outer_atoms_move_out_from_slab_middle_A": {"H": -1.27}}, "structure": {"cell": {"a": 9.828, "b": 15.208, "c": 6.166, "beta": 98.15}, "sites": [["K", "4e", 0.1845, 0.0579, 0.1559], ["H", "4e", 0.2103, 0.2114, 0.8088], ["H", "4e", 0.3341, 0.1108, 0.6603], ["H", "4e", 0.3629, 0.2109, 0.9253], ["H", "4e", 0.3755, 0.0228, 0.5508], ["H", "4e", 0.4985, 0.6555, 0.9578], ["C", "4e", 0.0503, 0.7347, 0.3473], ["C", "4e", 0.1059, 0.6798, 0.8677], ["C", "4e", 0.1517, 0.6573, 0.3782], ["C", "4e", 0.2481, 0.6614, 0.8993], ["C", "4e", 0.2968, 0.6769, 0.4084], ["C", "4e", 0.3441, 0.7385, 0.9218], ["O", "4e", 0.0741, 0.217, 0.191], ["O", "4e", 0.1058, 0.5822, 0.3771], ["O", "4e", 0.2872, 0.173, 0.8674], ["O", "4e", 0.3011, 0.5869, 0.9078], ["O", "4e", 0.3722, 0.0861, 0.5331], ["O", "4e", 0.4757, 0.7206, 0.9547], ["Cl", "4e", 0.0049, 0.0917, 0.6523], ["Cl", "4e", 0.4106, 0.5901, 0.4325]], "relaxed_in": "r²SCAN+rVV10", "starting_structure": "a measured one from the Crystallography Open Database", "slab": {"atoms": 240, "thickness_A": 17.0, "surface_cell": {"a": 9.83, "b": 16.41, "gamma": 86.9}}}, "ground_state": {"method": "r²SCAN+rVV10", "program": "dft", "energy_above_hull_meV_per_atom": 228, "magnetic_order": "none"}, "notes_on_the_results": {"notes": ["Relaxing moves H atoms by up to 2.1 Å, so the values are of a face that has rearranged, and may no longer end as it was cut.", "The remaining notes are on the crystal's structure and ground state.", "Its volume ends 7% smaller than in the measured structure from which it began. The calculation leaves out thermal and zero-point expansion."]}, "run_times": {"this_property": ["The learned potential PET-OMat, first guess at the structure, which DFT may not use (80 atoms): 31 s on 4 vCPUs (AMD EPYC).", "The learned potential PET-OMat, screening and relaxations of candidate slabs, 6 runs: from 11 s (at most 128 atoms) to 28 min (at most 200 atoms, 7 faces) on 16 vCPUs, summing to 61 min.", "r²SCAN+rVV10 relaxation in a fixed cell, 8 runs (cell with vacuum): from 1.7 min (160 atoms, 2 k-points, 16 steps) to 19 min (240 atoms, 4 k-points, 18 steps) on 16 vCPUs, summing to 48 min.", "r²SCAN+rVV10 single point, 14 runs: from 17 s (80 atoms, 24 k-points) to 3.2 min (240 atoms, 6 k-points, cell with vacuum) on 16 vCPUs, summing to 20 min.", "r²SCAN+rVV10 single point with band energies, 5 runs: from 20 s (80 atoms, 12 k-points, bands at 1 k-point) to 4.5 min (240 atoms, 6 k-points, bands at 14 k-points, cell with vacuum) on 16 vCPUs, summing to 14 min.", "HSE06 single point with band energies (80 atoms, 8 k-points, bands at 3 k-points): 31 s on 32 vCPUs (AMD EPYC).", "HSE06 single point, 3 runs (160 atoms, 2 k-points, cell with vacuum): 85 s to 9.4 min each on 16 vCPUs, summing to 16 min.", "Together these used 43 vCPU-hours.", "These runs were for 4 cuts of its faces together."]}}